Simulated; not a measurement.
{"material": "amorphous Si₆₄B₃₆ at 2.189 g/cm³", "family": "covalent amorphous films", "design": {"base": "B", "second": "Si", "second_percent": 64, "third": null, "third_percent": 0, "fourth": null, "fourth_percent": 0, "packing": 93}, "nominal_atomic_percent": {"B": 36.0, "Si": 64.0}, "method": "Learned potentials (NEPs) cooled 6 melts of about 100 atoms (starting temperature 2300 to 2600 K) at 5.1 to 21 K/ps, at the design's density. Of several coolings of each, the amorphous one of lowest energy was annealed by the learned potential PET-MAD. The amorphous ones were 6 from NEP89. r²SCAN+rVV10 then relaxed each glass's atoms at 0 K. Springs hindered gas molecules from forming while it was hot, and where there is Si they also hinder any O from bonding to C or H. The density is an input. So fast a quench leaves far more dangling bonds than a real film has, and the composition may really crystallise or unmix. VASP then calculated the cells in r²SCAN+rVV10 at one k-point, without spin. A cell counts as relaxed if no force is over 0.15 eV/Å. A learned potential proposes how the ions follow a strain or a field, and directions in which it slides are pinned. That can leave one cell's modulus a fifth too high. The moduli are Voigt's averages, an upper bound. Neighbours are counted within 0.4 Å of the sum of their covalent radii but not across four-membered rings, and their means are over the atoms other than hydrogen. The mean bond length averages each kind of bond's median, and leaves out bonds to hydrogen. The formation energy is from the elements' crystals and molecules, whose runs had their own cutoff and k-meshes, with no correction. The electrons' responses are plain r²SCAN's. The spectrum is of independent electrons on a finer mesh, with the empty bands raised by HSE06's shift. The index is at 633 nm, from ε∞ in a finite field, with that spectrum's dispersion. A defect's absorption can pull a cell's index below √ε∞.", "check_against_measurements": {"summary": "Against measurements on deposited films, at their measured densities, this method's mean error, and its root-mean-square error in a change, were: Young's modulus 15% high and 31% (9 cases, and 4 with no value); index 31% high and 76% (10 cases, and 7 with no value); dielectric constant κ 4% low and 23% (13 cases, and 1 with no value). Over amorphous materials of all sorts, they were 1% high and 2% for 50 bond lengths, and 1% high and 13% for 53 coordination numbers. The index did no better than predicting no change. No formation energy or thermal conductivity was compared.", "properties": {"Young's modulus": {"bar": "missed, with an error in a change of 31%, against a bar of 22% and 143% for predicting no change", "least_change_taken_as_resolved": "37%"}, "dielectric constant κ": {"bar": "missed, with an error in a change of 23%, against a bar of 15% and 40% for predicting no change", "least_change_taken_as_resolved": "27%"}, "mean bond length": {"bar": "missed, with an error in a change of 2.7% among films, against a bar of 2% and 22% for predicting no change", "least_change_taken_as_resolved": "4%"}, "mean coordination number": {"bar": "missed, with an error in a change of 13% (15% among films), against a bar of 10% and 69% for predicting no change", "least_change_taken_as_resolved": "17%"}}, "failed": {"refractive index": "an error in a change of 76%, against a bar of 3.5% and 18% for predicting no change"}}, "density_g_per_cm3": {"mean": 2.189, "standard_error": 0.0, "cells": 6}, "youngs_modulus_gpa": {"mean": 127.999, "standard_error": 2.7, "cells": 6}, "mean_coordination": {"mean": 4.48, "standard_error": 0.039, "cells": 6}, "mean_bond_length_angstrom": {"mean": 2.134, "standard_error": 0.006, "cells": 6}, "formation_energy_ev_per_atom": {"mean": 0.322, "standard_error": 0.023, "cells": 6}, "pressure_gpa": {"mean": -4.202, "standard_error": 0.305, "cells": 6}, "reuss_lower_bound_on_youngs_modulus_gpa": 125.307, "neighbours": {"B": {"B": {"number": 3.389, "median_distance_angstrom": 1.787}, "Si": {"number": 1.801, "median_distance_angstrom": 2.071}}, "Si": {"B": {"number": 1.013, "median_distance_angstrom": 2.071}, "Si": {"number": 3.068, "median_distance_angstrom": 2.392}}}, "notes_on_the_results": {"remarks": ["Cell 2 gave no response to a field. The electrons didn't reach self-consistency.", "Cell 3 gave no response to a field. Its gap in r²SCAN is under 0.25 eV, which is too narrow for a finite field.", "Cell 4 gave no response to a field. Its gap in r²SCAN is under 0.25 eV, which is too narrow for a finite field.", "HSE06's highest filled and lowest empty levels at Γ, which may be a defect's, lie 0.77, 0.38, 0.31, 0.18 eV apart in the cells. It puts the six levels on each side of the gap 0.33 eV further apart, on average, than r²SCAN does."]}, "run_times": ["melt and quenches on learned NEPs in LAMMPS, and an anneal on PET-MAD-S 1.6, 6 runs (100 atoms): 2,131 to 3,939 s each on 4 vCPUs (AMD EPYC, Intel Xeon).", "r²SCAN+rVV10 relaxation in VASP, 6 runs (100 atoms): 269 to 835 s each on 16 vCPUs (AMD EPYC, Intel Xeon).", "r²SCAN response to a field in VASP (100 atoms): 1,363 s on 16 vCPUs (AMD EPYC).", "r²SCAN+rVV10 force constants in VASP (100 atoms): 461 s on 16 vCPUs (AMD EPYC).", "r²SCAN+rVV10 elastic constants in VASP, 6 runs (100 atoms): 443 to 701 s each on 16 vCPUs (AMD EPYC, Intel Xeon).", "HSE06 levels in VASP, 4 runs (100 atoms): 67 to 108 s each on 16 vCPUs (AMD EPYC).", "r²SCAN optical spectrum in VASP, 4 runs (100 atoms): 266 to 548 s each on 16 vCPUs (AMD EPYC, Intel Xeon).", "r²SCAN response to a field in VASP, with no result, 3 runs: 38 to 2,167 s each on 16 vCPUs (Intel Xeon)."]}